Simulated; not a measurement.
{"compound": "Zr(C15H39N4Si3)(NHtBu)", "formula": "C19H49N5Si3Zr", "g_per_mol": 523.1, "ligands_with_charges_guessed_from_their_bond_lengths": {"C15H39N4Si3": "C[Si](C)(C)[N-]CCN(CC[N-][Si](C)(C)C)CC[N-][Si](C)(C)C, bound by 4 N", "NHtBu": "CC(C)(C)[NH-], bound by 1 N"}, "crystal": "The start is a measured structure (at 125 K, Roering et al., 2009, doi:10.1021/om8008684; COD 4068469). Some of its sites were disordered, and only one of each was kept. As it's used here, it's in Cc and is made of molecules, with 2 C19H49N5Si3Zr in a primitive cell.", "method": "Plane-wave PAW DFT in VASP 6.6.1, at 520 eV, without spin–orbit coupling. rev-vdW-DF2 relaxed the crystal, with its cell and in its starting symmetry unless a mode at Γ proved clearly unstable, and the free molecule. r²SCAN-D4, r²SCAN+rVV10 and, in all but the dearest crystals, PBE0-D4 are single points on those structures. The compound is taken to stay this crystal and to evaporate whole: melting, other crystal forms, the loss of a ligand and decomposition weren't calculated, so a value doesn't show that it can be sublimed. Each molecule is in a cube that keeps it over 9 Å from its images, with a dipole correction. The crystal's k-mesh is 2×2×2 for its energies, in a primitive cell of 11.6×11.8×11.8 Å, and repeats over at least 10.5 Å for its relaxation. PBE0's exact exchange is cut off at 7 Å in both phases. No larger or smaller molecule was tried in the vapour. Its vibrations weren't calculated, so it has no vapour pressure, and the crystal's stability is untested.", "known_errors": ["In a check against measurements, rev-vdW-DF2 met our marks for enthalpies and temperatures, but missed our mark for changes between like compounds. They're mostly halides, carbonyls, cyclopentadienyls and β-diketonates, with no amide or alkoxide. Some vibrations, single points and gases' shapes were redone after its first scores.", "On 69 measured crystals the enthalpy's mean error was 13% in rev-vdW-DF2, 13% in r²SCAN-D4, 19% in r²SCAN+rVV10 and 11% in PBE0-D4, with biases of +8%, +3%, +17% and +3%. Part of that is the measurements', as two of one compound differ by 13% on average, in the 39 that have several. In rev-vdW-DF2 the change between 92 like pairs was off by 14 kJ/mol (81% of its mean size), with the right sign in 40 of the 53 changes of 10 kJ/mol or more.", "On 29, the kelvins at which a measured pressure is reached were off by 8%, 12%, 8% and 12%, in that order of methods, and the pressures by a mean 1.0, 1.6, 1.0 and 1.7 powers of ten. For the 16 metal-organics, hypothetical packings included, log10 of the calculated pressure over the measured one averaged +1.2, +1.9, +0.1 and +2.4, and 9 M(acac)3's entropies of sublimation were 12 to 20% too high, which r²SCAN+rVV10's high enthalpies offset.", "Hypothetical packings were off by 24% in 25 enthalpies and 15% in 6 temperatures, in rev-vdW-DF2. The worst temperature, ZrBr4's, was off by -44%.", "A second DFT program, our DFT code, repeated 44 early crystals' static energies on the same structures. It differed by a mean 1.5% in r²SCAN+rVV10, but was always lower in rev-vdW-DF2: by 4 to 7% for compounds with carbon, and by up to 18% for halides.", "In small crystals, 680 eV (six tested) or finer grids (five) moved the static energies by 0.6% at most. Another 3 Å on the least vacuum and the mesh's least repeat (eleven) moved them by up to 0.3%, or 2% in SbI3. A larger cell for the vibrations moved six crystals' entropies by up to 1.6%, and their lowest optical modes by up to 7%, but in 39 whose first cell had forces of over 0.04 eV/Å it moved the entropy by up to 6%, and in 17 of those a low mode by 10 to 58%. ", "For a random 30 early molecules of over 35 atoms, a longer search of the gas's shapes, from another seed, gained at most 0.6 kJ/mol (0.3% of the static energy). "], "spin": {"net_unpaired_electrons": "0", "about": "No other spin of the crystal's own molecule was calculated."}, "sublimation": [{"change": "Zr(C15H39N4Si3)(NHtBu), crystal → Zr(C15H39N4Si3)(NHtBu), gas", "static_energy_kJ_per_mol": {"rev-vdW-DF2": 140.6, "r²SCAN-D4": 118.0, "r²SCAN+rVV10": 138.0, "PBE0-D4": 115.8, "range": "24.8 kJ/mol, 19% of their mean size"}, "enthalpy_at_298_K_kJ_per_mol_guessed_as_2RT_less": {"rev-vdW-DF2": 135.6, "r²SCAN-D4": 113.1, "r²SCAN+rVV10": 133.1, "PBE0-D4": 110.9, "range": "24.7 kJ/mol, 20% of their mean size"}}], "parts_of_the_first_static_energy_kJ_per_mol": {"parting_the_rigid_molecules_in_rev-vdW-DF2": 148.1, "their_relaxing_in_the_gas_in_rev-vdW-DF2": -7.5, "the_D4_term_of_r²SCAN-D4": 92.8, "the_D4_term_of_PBE0-D4": 141.9}, "in_rev-vdW-DF2": {"mean_bonds_Å": {"measured": {"Zr–N": 2.177}, "relaxed_crystal": {"Zr–N": 2.2}, "gas": {"Zr–N": 2.198}}, "crystal": {"density_g_per_cm3": 1.242, "short_contacts_between_molecules_Å": {"H···H": 2.08, "C···H": 2.88, "C···C": 3.6}, "space_group": "Cc", "hall_symbol": "C -2yc", "cell_Å_and_degrees": [11.795, 20.418, 11.616, 90.0, 90.213, 90.0], "fractional_sites": "Zr 0.5050 0.8345 0.3565; Si 0.2359 0.8993 0.3577; Si 0.5277 0.6670 0.3449; Si 0.7465 0.9244 0.3481; N 0.5396 0.8260 0.5327; N 0.3763 0.9006 0.3119; N 0.4675 0.7400 0.2974; N 0.6653 0.8603 0.2933; N 0.4927 0.8396 0.1315; C 0.4683 0.7728 0.7095; C 0.6116 0.8632 0.7214; C 0.4132 0.8878 0.6587; C 0.4012 0.9381 0.2067; C 0.3958 0.7394 0.1935; C 0.6941 0.8332 0.1800; C 0.5086 0.8371 0.6538; C 0.4073 0.8904 0.1053; C 0.4586 0.7731 0.0951; C 0.6074 0.8574 0.0920; C 0.2099 0.8186 0.4325; C 0.1329 0.9044 0.2331; C 0.2035 0.9710 0.4546; C 0.6659 0.6848 0.4216; C 0.5635 0.6113 0.2205; C 0.4308 0.6217 0.4460; C 0.6531 0.9825 0.4308; C 0.8162 0.9729 0.2293; C 0.8601 0.8937 0.4493; H 0.6155 0.8006 0.5329; H 0.3949 0.7530 0.6620; H 0.4433 0.7803 0.8002; H 0.5362 0.7357 0.7079; H 0.6818 0.8275 0.7194; H 0.5898 0.8719 0.8125; H 0.6423 0.9095 0.6844; H 0.4386 0.9327 0.6130; H 0.3931 0.9006 0.7486; H 0.3353 0.8690 0.6182; H 0.4829 0.9646 0.2149; H 0.3366 0.9761 0.1884; H 0.3144 0.7652 0.2088; H 0.3728 0.6892 0.1663; H 0.6932 0.7788 0.1822; H 0.7800 0.8473 0.1514; H 0.3241 0.8665 0.0960; H 0.4264 0.9156 0.0228; H 0.5360 0.7449 0.0773; H 0.4074 0.7746 0.0147; H 0.6127 0.9112 0.0881; H 0.6239 0.8381 0.0041; H 0.6979 0.2791 0.3687; H 0.2786 0.8030 0.4911; H 0.6315 0.3219 0.4835; H 0.1415 0.8629 0.1732; H 0.1417 0.9499 0.1827; H 0.5456 0.4035 0.2669; H 0.2536 0.9694 0.5347; H 0.1129 0.9728 0.4780; H 0.2245 0.0172 0.4100; H 0.7165 0.7221 0.3761; H 0.6533 0.7013 0.5110; H 0.2167 0.1394 0.4251; H 0.6304 0.6329 0.1663; H 0.4905 0.5998 0.1647; H 0.0962 0.0644 0.2543; H 0.4163 0.6515 0.5238; H 0.4670 0.5742 0.4734; H 0.8475 0.1122 0.4056; H 0.5862 0.0041 0.3760; H 0.7055 0.0231 0.4644; H 0.6119 0.9582 0.5044; H 0.7529 0.9943 0.1702; H 0.8757 0.9438 0.1772; H 0.8648 0.0136 0.2677; H 0.8202 0.8706 0.5248; H 0.9145 0.9340 0.4807; H 0.4146 0.3567 0.4079"}, "gas": {"Zr(C15H39N4Si3)(NHtBu)": {"search": "The learned potential OrbMol-v2 relaxed 32 shaken starts, with any groups turned, and no other isomer tried. DFT relaxed the shape that it has in the crystal's start, and the potential's lowest. They ended within 0.3 kJ/mol.", "ligand_atoms_at_bonding_distance": "Zr has 5 N", "dipole_D": 2.1, "structure_Å": "Zr -0.062 0.032 -0.045; Si 1.452 3.054 -0.351; Si 1.047 -1.681 2.779; Si -2.311 -1.675 -1.972; N 1.231 -1.118 -1.204; N 0.015 2.076 -0.494; N 0.392 -0.281 1.980; N -1.897 -0.931 -0.448; N -1.912 1.241 1.333; C 3.618 -1.626 -1.574; C 1.902 -2.296 -3.268; C 2.445 0.125 -2.935; C -1.286 2.759 -0.483; C -0.026 0.831 2.851; C -2.903 -0.878 0.619; C 2.282 -1.225 -2.231; C -1.869 2.661 0.930; C -1.540 1.022 2.746; C -3.181 0.581 0.970; C 2.822 1.965 0.354; C 1.207 4.497 0.847; C 1.938 3.816 -2.004; C 1.158 -3.130 1.582; C -0.081 -2.207 4.201; C 2.763 -1.322 3.471; C -1.655 -0.615 -3.385; C -4.186 -1.775 -2.185; C -1.644 -3.435 -2.105; H 1.038 -2.077 -0.874; H 3.914 -0.888 -0.812; H 4.425 -1.697 -2.323; H 3.526 -2.607 -1.081; H 1.779 -3.279 -2.783; H 2.687 -2.396 -4.035; H 0.957 -2.040 -3.770; H 1.489 0.461 -3.368; H 3.185 0.049 -3.747; H 2.793 0.896 -2.234; H -1.981 2.290 -1.206; H -1.218 3.825 -0.779; H 0.483 1.774 2.569; H 0.233 0.659 3.915; H -2.552 -1.413 1.526; H -3.856 -1.358 0.332; H -1.198 3.197 1.618; H -2.873 3.128 1.006; H -2.026 0.097 3.093; H -1.899 1.856 3.385; H -3.581 1.078 0.071; H -3.932 0.684 1.781; H 2.821 0.938 -0.046; H 3.813 2.398 0.135; H 2.726 1.885 1.449; H 1.016 4.153 1.876; H 0.377 5.159 0.549; H 2.120 5.114 0.869; H 2.125 3.053 -2.773; H 2.844 4.437 -1.907; H 1.129 4.468 -2.374; H 0.215 -3.287 1.031; H 1.975 -3.003 0.855; H 1.361 -4.052 2.150; H -1.072 -2.509 3.823; H -0.234 -1.407 4.943; H 0.349 -3.069 4.736; H 3.455 -1.048 2.658; H 3.183 -2.195 3.998; H 2.740 -0.483 4.186; H -2.206 0.340 -3.433; H -1.775 -1.122 -4.357; H -0.588 -0.382 -3.256; H -4.410 -2.106 -3.213; H -4.672 -0.796 -2.043; H -4.663 -2.495 -1.502; H -0.549 -3.465 -2.003; H -1.902 -3.894 -3.074; H -2.075 -4.066 -1.310"}}}, "run_times": ["r²SCAN single point on a molecule, to choose its spin, in VASP (77 atoms): 68 s on 32 vCPUs (AMD EPYC).", "rev-vdW-DF2 relaxation of a crystal and its cell in VASP (154 atoms): 989 s on 16 vCPUs (AMD EPYC).", "single points on a crystal, up to r²SCAN+rVV10, in VASP (154 atoms): 1,181 s on 16 vCPUs (AMD EPYC).", "single points on a crystal, up to PBE0, in VASP (154 atoms): 5,825 s on 32 vCPUs (AMD EPYC).", "rev-vdW-DF2 single point on a molecule in its crystal's shape, in VASP (77 atoms): 138 s on 32 vCPUs (AMD EPYC).", "a search of a molecule's shapes, with the learned potential OrbMol-v2 (77 atoms): 246 s on 8 vCPUs (Intel Xeon).", "rev-vdW-DF2 relaxation of a molecule in VASP, 2 runs (77 atoms): 655 to 1,752 s each on 32 vCPUs (AMD EPYC, Intel Xeon).", "single points on a molecule, up to r²SCAN+rVV10, in VASP (77 atoms): 442 s on 32 vCPUs (Intel Xeon).", "single points on a molecule, up to PBE0, in VASP (77 atoms): 365 s on 32 vCPUs (AMD EPYC)."]}